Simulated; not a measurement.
{"formula": "AgIn5Se8", "space_group": "C2", "property": "band gap", "method": {"name": "HSE06, without phonons or spin–orbit coupling, but for the values that name the coupling", "program": "dft", "known_error": "In our tests on 80 compounds of Cu or Ag, HSE06 missed the measured gap by 0.35 eV on average, and was usually too narrow."}, "structure": {"cell": {"a": 8.262, "b": 11.597, "c": 8.277, "beta": 90.41}, "sites": [["Ag", "2a", 0, 0, 0], ["In", "2a", 0, 0.4817, 0], ["In", "2b", 0, 0.0072, 0.5], ["In", "2b", 0, 0.4913, 0.5], ["In", "4c", 0.2372, 0.2434, 0.2421], ["Se", "4c", 0.0151, 0.6276, 0.2482], ["Se", "4c", 0.0326, 0.1357, 0.7487], ["Se", "4c", 0.2439, 0.8601, 0.4807], ["Se", "4c", 0.246, 0.8565, 0.0235]], "relaxed_in": "r²SCAN+rVV10", "starting_structure": "a calculated one from the Materials Project"}, "values": {"band_gap_eV": 1.07, "gap_type": "direct", "valence_top_at": "Γ", "conduction_bottom_at": "Γ", "least_direct_gap_eV": 1.07, "band_gap_with_spin_orbit_eV": 1.04}, "measured": ["Measured on AgIn5Se8 (P-42m): band gap 1.1 eV (polycrystal, UV-vis absorption edge)."], "ground_state": {"method": "r²SCAN+rVV10", "program": "dft", "energy_above_hull_meV_per_atom": 1, "band_gap_eV": 0.57, "magnetic_order": "none"}, "notes_on_the_results": {"notes": ["The gap with spin–orbit coupling is HSE06's, less the 0.03 eV that the coupling takes from the gap in r²SCAN on this structure."]}, "run_times": {"this_property": ["HSE06 single point with band energies (14 atoms, 45 k-points, bands at 5 k-points): 47 s on 32 vCPUs (AMD EPYC).", "HSE06 single point (14 atoms, 45 k-points): 37 s on 32 vCPUs (AMD EPYC).", "r²SCAN single point (14 atoms, 30 k-points): 16 s on 4 vCPUs (AMD EPYC).", "r²SCAN single point (14 atoms, 128 k-points): 16 s on 16 vCPUs (AMD EPYC).", "r²SCAN single point with band energies (14 atoms, 63 k-points, bands at 113 k-points): 31 s on 16 vCPUs (AMD EPYC).", "r²SCAN single point with band energies (14 atoms, 63 k-points, bands at 5 k-points): 30 s on 4 vCPUs (AMD EPYC).", "r²SCAN+SOC single point with band energies (14 atoms, 45 k-points, with a search for the band edges over many further k-points): 1.8 min on 16 vCPUs (AMD EPYC).", "Together these used 89 vCPU-minutes.", "Of these, the runs added for a study of the band edges with spin–orbit coupling (methods run: r²SCAN, r²SCAN+SOC) used 44 vCPU-minutes.", "A calculation may also rest on runs that weren't added for it."]}}